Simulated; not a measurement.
{"formula": "LaY2ScSe6", "space_group": "R3", "property": "second-order optical susceptibility", "method": {"name": "r²SCAN perturbation theory to third order, for the electrons at low frequency with the ions held, on the structure from r²SCAN+rVV10", "program": "The DFT code, with our own scripts for the figures over directions", "known_error": "In our tests on 17 crystals with gaps over 1.5 eV in r²SCAN, a main entry was typically 15% from the one measured with infrared light and at worst 3 times it, in NaNO₂, and small entries were far rougher."}, "notes": ["The response has local fields but no excitons, and keeps r²SCAN's own gap, which is about 2.3 eV on its k-mesh, though a mesh can miss the band edges.", "d is half of χ⁽²⁾, in Voigt's notation with x along a and z along c. Symmetry, and Kleinman's at low frequency, gives the entries that aren't listed, and all change sign in the inverted crystal.", "A powder's d is Kurtz and Perry's root mean square over orientations, which ignores phase matching. The largest d is a size, without its sign.", "The remaining notes are on the crystal's structure and ground state.", "The gap in r²SCAN+rVV10 is typically 20 to 30% too narrow, by our tests."], "values": {"powder_d_pm_per_V": 6.31, "largest_d_with_pump_and_harmonic_polarised_alike_pm_per_V": 9.17, "light_polarised_for_that_d": "at θ = 66° from z and φ = −45° from x", "d_pm_per_V": {"d22": -4.71, "d11": 4.5, "d31": -3.91, "d33": -3.18}, "refractive_indices_for_light_polarised": {"across c": 2.608, "along c": 2.603}, "miller_ratio_pm_per_V": 0.032}, "structure": {"cell": {"a": 7.167, "c": 19.195}, "sites": [["La", "3a", 0, 0, 0], ["Y", "3a", 0, 0, 0.2009], ["Y", "3a", 0, 0, 0.7089], ["Sc", "3a", 0, 0, 0.5116], ["Se", "9b", 0.0081, 0.3584, 0.7744], ["Se", "9b", 0.055, 0.6898, 0.2715]], "relaxed_in": "r²SCAN+rVV10", "starting_structure": "a calculated one from the Alexandria database"}, "ground_state": {"method": "r²SCAN+rVV10", "program": "dft", "energy_above_hull_meV_per_atom": 90, "magnetic_order": "none"}, "notes_on_the_results": {"notes": ["Miller's ratio is the powder's d over the cube of the mean linear susceptibility. The run bounds its own numerical error at 0.01 pm/V in an entry of d."]}, "run_times": {"this_property": ["r²SCAN DFPT Raman tensors and χ⁽²⁾ with their ground state (10 atoms, 4×4×4 k-mesh, further k-points of its own for the field's response): 3.0 min on 16 vCPUs (Intel Xeon)."]}}